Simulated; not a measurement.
{"formula": "GaAlN2", "space_group": "P-4m2", "property": "vacancy", "of": {"defect": "Ga vacancy", "charge": 0}, "method": {"name": "r²SCAN supercell, relaxed in a fixed cell", "program": "dft", "known_error": "In 25 pure metals the vacancy's energy was 0.3 eV from the measured one on average and up to 1.1 eV off, and five vacancies other than O's in compounds with a gap were 0.2 to 1.1 eV too low; no alloy or metallic compound was checked, and of magnetic compounds only two oxides, whose O vacancies were 0.3 and 0.9 eV too high."}, "notes": ["It is in a supercell of 88 atoms that repeats every 10.4 Å.", "In the compound the chemical potential of Ga is at most its element's, and wherever it is lower, the vacancy costs less by as much.", "Only the neutral defect was calculated, though in a crystal with a gap a charged one may cost less.", "The remaining notes are on the crystal's structure and ground state.", "The gap in r²SCAN is typically 20 to 30% too narrow, by our tests."], "caution": "Some of these results are doubtful; see the notes after them.", "values": {"formation_energy_with_its_atom_put_in_its_element_eV": 7.42, "the_same_with_no_atom_moved_eV": 7.95, "element_as": "α-Ga (space group Cmce)", "change_of_net_moment_muB": 3.0}, "structure": {"cell": {"a": 3.139, "c": 4.423}, "sites": [["Ga", "1a", 0, 0, 0], ["Al", "1c", 0.5, 0.5, 0.5], ["N", "2g", 0, 0.5, 0.2609]], "relaxed_in": "r²SCAN", "starting_structure": "a calculated one from the Open Quantum Materials Database"}, "ground_state": {"method": "r²SCAN", "program": "dft", "energy_above_hull_meV_per_atom": 16, "magnetic_order": "none"}, "notes_on_the_results": {"notes": ["Relaxing moves the nearest atoms: 4 N by 0.17 Å outwards.", "The crystal's gap in r²SCAN is 3.37 eV, and the vacancy leaves 1.0 electrons in it, about 0.3 eV above the valence band, and 3.0 empty states in it, about 1.4 eV above the valence band.", "Many real oxides, nitrides and halides trap a hole on one or two anions beside a cation's vacancy, and a functional without exact exchange tends to spread it. So such a vacancy's empty levels may lie much deeper in the gap, and nothing here shows that it is a shallow acceptor.", "A learned potential (PET-OMat) gave DFT its first guess, and found no other low minimum by pushing the atoms around this vacancy. Two further starting structures for DFT had a new bond between two of the vacancy's anions. Those gave no clearly lower form. Also relaxed: the same site from a starting structure with bonded anions, 2.88 eV higher (its largest move is N's 0.99 Å, its shortest new contact is N–N at 1.38 Å and its highest filled level lies about 1.3 eV above the valence band).", "The remaining notes are on the crystal's structure and ground state.", "Another structure of this formula, one from the Materials Project in space group P3m1, lies 8 meV per atom below the crystal."]}, "run_times": {"this_property": ["The learned potential PET-OMat, relaxations of a supercell with a vacancy (87 atoms, 1 defect position): 35 s on 16 vCPUs (Intel Xeon).", "r²SCAN relaxation in a fixed cell, 7 runs (8 k-points): from 29 s (88 atoms, 4 steps) to 76 s (87 atoms, 10 steps) on 16 vCPUs (AMD EPYC), summing to 6.6 min.", "r²SCAN single point, 10 runs (87 atoms, spin-polarised): from 36 s (8 k-points) to 1.7 min (3×3×3 k-mesh) on 16 vCPUs (AMD EPYC), summing to 8.3 min.", "r²SCAN single point, 2 runs (4 atoms): 9 s (176 k-points) and 14 s (594 k-points) on 4 vCPUs (AMD EPYC).", "Together these used 4.2 vCPU-hours.", "Its runs, timed or not, include those on the perfect crystal, but not any shared ones behind its element's energy."]}}